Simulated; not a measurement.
{"series": "on several surfaces: first AlMe₃ monomer binds at X–H and loses Me as CH₄; and in this step the radical NH₂ takes a hydrogen from the grafted group's Me", "what_changes": "the surface", "about": "These values are gathered from the members' own records, and the series may have further members that aren't given here. A pair of members is compared in the methods that have both. The methods disagree on it if two put it in opposite orders, each by more than any stated margin, and it's otherwise too close to tell if one is within that margin. Signs are counted likewise. A percentage is null where the mean size is within the margin. Agreement between methods doesn't show that they're right.", "quantities": [{"quantity": "the barrier from the lowest earlier minimum on the surface to the saddle, in eV", "methods_and_checks": ["Plane-wave PAW DFT on slabs in VASP 6.6.1, with no zero-point terms. A learned potential proposed the structures, r²SCAN+rVV10 converged them, and any other method is a single point on those. This sort of step hasn't been checked against measurements. Where 17 of our saddles' energies from the gas were set against experiments, mostly for small molecules on silicon and metals, r²SCAN+rVV10 was off by 0.38 eV on average (70% of their mean size), and too low in 16. On the same structures the error was 0.30 eV (55%) in rev-vdW-DF2, 0.28 eV (51%) in RPBE. These checks, and any counts of repeated searches, are from calculations in our DFT code, another code. On our DFT code's structures for 81 cases, VASP's barriers and energies differed from that code's by a mean 0.016 eV in r²SCAN+rVV10 (1.4% of their mean size), by 0.009 eV or less in HSE06-D3(BJ) and RPBE (under 1%), and by 0.031 eV in rev-vdW-DF2 (3%). In the 38 quickest of 64 cases that were repeated whole, r²SCAN+rVV10's values differed by a median 0.013 eV (1%). But three of those searches ended with another path or site, and had values up to fourfold, or 1.5 eV, apart. RPBE has no dispersion term, so can put a state that dispersion binds, as it does a large adsorbed molecule, far too high. The methods' agreement is therefore also counted without it."], "members": [{"member": "AlN(10-10), with one NH₂ on each top Al and one H on each top N", "note": "Its radical was aimed by rule, with no wider search. Its adsorption energy and barrier count from a deeper well that another case found, whereas most aimed steps' count from their own path's start.", "r²SCAN+rVV10": 0.32, "HSE06-D3(BJ)": 0.39, "rev-vdW-DF2": 0.2, "RPBE": 0.12}, {"member": "α-cristobalite SiO₂(101) with 4.9 single silanols per nm²", "note": "Its own record lists a doubt. Its radical was aimed by rule, with no wider search. It takes a hydrogen bond from an OH at the path's start and at its top saddle.", "HSE06-D3(BJ)": 0.22, "rev-vdW-DF2": 0.09, "RPBE": 0.17}]}, {"quantity": "the largest rise on the whole way from the reactants to the products, any desorption included, in eV", "methods_and_checks": ["Plane-wave PAW DFT on slabs in VASP 6.6.1, with no zero-point terms. A learned potential proposed the structures, r²SCAN+rVV10 converged them, and any other method is a single point on those. This sort of step hasn't been checked against measurements. Where 17 of our saddles' energies from the gas were set against experiments, mostly for small molecules on silicon and metals, r²SCAN+rVV10 was off by 0.38 eV on average (70% of their mean size), and too low in 16. On the same structures the error was 0.30 eV (55%) in rev-vdW-DF2, 0.28 eV (51%) in RPBE. These checks, and any counts of repeated searches, are from calculations in our DFT code, another code. On our DFT code's structures for 81 cases, VASP's barriers and energies differed from that code's by a mean 0.016 eV in r²SCAN+rVV10 (1.4% of their mean size), by 0.009 eV or less in HSE06-D3(BJ) and RPBE (under 1%), and by 0.031 eV in rev-vdW-DF2 (3%). In the 38 quickest of 64 cases that were repeated whole, r²SCAN+rVV10's values differed by a median 0.013 eV (1%). But three of those searches ended with another path or site, and had values up to fourfold, or 1.5 eV, apart. RPBE has no dispersion term, so can put a state that dispersion binds, as it does a large adsorbed molecule, far too high. The methods' agreement is therefore also counted without it."], "members": [{"member": "AlN(10-10), with one NH₂ on each top Al and one H on each top N", "note": "Its radical was aimed by rule, with no wider search. Its adsorption energy and barrier count from a deeper well that another case found, whereas most aimed steps' count from their own path's start.", "r²SCAN+rVV10": 0.32, "HSE06-D3(BJ)": 0.39, "rev-vdW-DF2": 0.2, "RPBE": 0.12}, {"member": "α-cristobalite SiO₂(101) with 4.9 single silanols per nm²", "note": "Its own record lists a doubt. Its radical was aimed by rule, with no wider search. It takes a hydrogen bond from an OH at the path's start and at its top saddle.", "r²SCAN+rVV10": 0.35, "HSE06-D3(BJ)": 0.34, "rev-vdW-DF2": 0.32, "RPBE": 0.17}], "agreement": {"margin": 0.03, "all methods but RPBE": {"on_each_member's_sign": {"agree": 2, "disagree": 0}, "on_each_pair's_order": {"agree": 0, "disagree": 1}}, "all methods": {"on_each_member's_sign": {"agree": 2, "disagree": 0}, "on_each_pair's_order": {"agree": 0, "disagree": 1}}, "HSE06-D3(BJ) against r²SCAN+rVV10": {"on_each_member's_sign": {"agree": 2, "disagree": 0}, "on_each_pair's_order": {"agree": 0, "disagree": 0, "too_close_to_tell": 1}, "mean_difference": 0.03, "mean_absolute_difference_as_percent_of_the_mean_size": 11.9, "mean_absolute_difference_in_changes_between_members_as_percent_of_their_mean_size": null}, "rev-vdW-DF2 against r²SCAN+rVV10": {"on_each_member's_sign": {"agree": 2, "disagree": 0}, "on_each_pair's_order": {"agree": 0, "disagree": 0, "too_close_to_tell": 1}, "mean_difference": -0.075, "mean_absolute_difference_as_percent_of_the_mean_size": 22.4, "mean_absolute_difference_in_changes_between_members_as_percent_of_their_mean_size": null}, "RPBE against r²SCAN+rVV10": {"on_each_member's_sign": {"agree": 2, "disagree": 0}, "on_each_pair's_order": {"agree": 0, "disagree": 0, "too_close_to_tell": 1}, "mean_absolute_difference_as_percent_of_the_mean_size": 56.7, "mean_absolute_difference_in_changes_between_members_as_percent_of_their_mean_size": null}}}, {"quantity": "the saddle's energy from the gas, in eV", "methods_and_checks": ["Plane-wave PAW DFT on slabs in VASP 6.6.1, with no zero-point terms. A learned potential proposed the structures, r²SCAN+rVV10 converged them, and any other method is a single point on those. This sort of step hasn't been checked against measurements. Where 17 of our saddles' energies from the gas were set against experiments, mostly for small molecules on silicon and metals, r²SCAN+rVV10 was off by 0.38 eV on average (70% of their mean size), and too low in 16. On the same structures the error was 0.30 eV (55%) in rev-vdW-DF2, 0.28 eV (51%) in RPBE. These checks, and any counts of repeated searches, are from calculations in our DFT code, another code. On our DFT code's structures for 81 cases, VASP's barriers and energies differed from that code's by a mean 0.016 eV in r²SCAN+rVV10 (1.4% of their mean size), by 0.009 eV or less in HSE06-D3(BJ) and RPBE (under 1%), and by 0.031 eV in rev-vdW-DF2 (3%). In the 38 quickest of 64 cases that were repeated whole, r²SCAN+rVV10's values differed by a median 0.013 eV (1%). But three of those searches ended with another path or site, and had values up to fourfold, or 1.5 eV, apart. RPBE has no dispersion term, so can put a state that dispersion binds, as it does a large adsorbed molecule, far too high. The methods' agreement is therefore also counted without it."], "members": [{"member": "AlN(10-10), with one NH₂ on each top Al and one H on each top N", "note": "Its radical was aimed by rule, with no wider search. Its adsorption energy and barrier count from a deeper well that another case found, whereas most aimed steps' count from their own path's start.", "r²SCAN+rVV10": -0.06, "HSE06-D3(BJ)": 0.03, "rev-vdW-DF2": -0.18, "RPBE": 0.13}, {"member": "α-cristobalite SiO₂(101) with 4.9 single silanols per nm²", "note": "Its own record lists a doubt. Its radical was aimed by rule, with no wider search. It takes a hydrogen bond from an OH at the path's start and at its top saddle.", "HSE06-D3(BJ)": -0.1, "rev-vdW-DF2": -0.35, "RPBE": -0.01}]}, {"quantity": "the adsorption energy, in eV", "methods_and_checks": ["Plane-wave PAW DFT on slabs in VASP 6.6.1, with no zero-point terms. A learned potential proposed the structures, r²SCAN+rVV10 converged them, and any other method is a single point on those. This sort of step hasn't been checked against measurements. Where 17 of our saddles' energies from the gas were set against experiments, mostly for small molecules on silicon and metals, r²SCAN+rVV10 was off by 0.38 eV on average (70% of their mean size), and too low in 16. On the same structures the error was 0.30 eV (55%) in rev-vdW-DF2, 0.28 eV (51%) in RPBE. These checks, and any counts of repeated searches, are from calculations in our DFT code, another code. On our DFT code's structures for 81 cases, VASP's barriers and energies differed from that code's by a mean 0.016 eV in r²SCAN+rVV10 (1.4% of their mean size), by 0.009 eV or less in HSE06-D3(BJ) and RPBE (under 1%), and by 0.031 eV in rev-vdW-DF2 (3%). In the 38 quickest of 64 cases that were repeated whole, r²SCAN+rVV10's values differed by a median 0.013 eV (1%). But three of those searches ended with another path or site, and had values up to fourfold, or 1.5 eV, apart. RPBE has no dispersion term, so can put a state that dispersion binds, as it does a large adsorbed molecule, far too high. The methods' agreement is therefore also counted without it."], "members": [{"member": "AlN(10-10), with one NH₂ on each top Al and one H on each top N", "note": "Its radical was aimed by rule, with no wider search. Its adsorption energy and barrier count from a deeper well that another case found, whereas most aimed steps' count from their own path's start.", "HSE06-D3(BJ)": -0.36, "RPBE": 0.02}, {"member": "α-cristobalite SiO₂(101) with 4.9 single silanols per nm²", "note": "Its own record lists a doubt. Its radical was aimed by rule, with no wider search. It takes a hydrogen bond from an OH at the path's start and at its top saddle.", "HSE06-D3(BJ)": -0.32, "rev-vdW-DF2": -0.43, "RPBE": -0.18}]}, {"quantity": "the reaction energy, in eV", "methods_and_checks": ["Plane-wave PAW DFT on slabs in VASP 6.6.1, with no zero-point terms. A learned potential proposed the structures, r²SCAN+rVV10 converged them, and any other method is a single point on those. This sort of step hasn't been checked against measurements. Where 17 of our saddles' energies from the gas were set against experiments, mostly for small molecules on silicon and metals, r²SCAN+rVV10 was off by 0.38 eV on average (70% of their mean size), and too low in 16. On the same structures the error was 0.30 eV (55%) in rev-vdW-DF2, 0.28 eV (51%) in RPBE. These checks, and any counts of repeated searches, are from calculations in our DFT code, another code. On our DFT code's structures for 81 cases, VASP's barriers and energies differed from that code's by a mean 0.016 eV in r²SCAN+rVV10 (1.4% of their mean size), by 0.009 eV or less in HSE06-D3(BJ) and RPBE (under 1%), and by 0.031 eV in rev-vdW-DF2 (3%). In the 38 quickest of 64 cases that were repeated whole, r²SCAN+rVV10's values differed by a median 0.013 eV (1%). But three of those searches ended with another path or site, and had values up to fourfold, or 1.5 eV, apart. RPBE has no dispersion term, so can put a state that dispersion binds, as it does a large adsorbed molecule, far too high. The methods' agreement is therefore also counted without it."], "members": [{"member": "AlN(10-10), with one NH₂ on each top Al and one H on each top N", "note": "Its radical was aimed by rule, with no wider search. Its adsorption energy and barrier count from a deeper well that another case found, whereas most aimed steps' count from their own path's start.", "r²SCAN+rVV10": -0.5, "HSE06-D3(BJ)": -0.5, "rev-vdW-DF2": -0.55, "RPBE": -0.53}, {"member": "α-cristobalite SiO₂(101) with 4.9 single silanols per nm²", "note": "Its own record lists a doubt. Its radical was aimed by rule, with no wider search. It takes a hydrogen bond from an OH at the path's start and at its top saddle.", "r²SCAN+rVV10": -0.43, "HSE06-D3(BJ)": -0.43, "rev-vdW-DF2": -0.48, "RPBE": -0.48}], "agreement": {"margin": 0.03, "all methods but RPBE": {"on_each_member's_sign": {"agree": 2, "disagree": 0}, "on_each_pair's_order": {"agree": 1, "disagree": 0}}, "all methods": {"on_each_member's_sign": {"agree": 2, "disagree": 0}, "on_each_pair's_order": {"agree": 1, "disagree": 0}}, "HSE06-D3(BJ) against r²SCAN+rVV10": {"on_each_member's_sign": {"agree": 2, "disagree": 0}, "on_each_pair's_order": {"agree": 1, "disagree": 0}, "mean_difference": 0.0, "mean_absolute_difference_as_percent_of_the_mean_size": 0.0, "mean_absolute_difference_in_changes_between_members_as_percent_of_their_mean_size": 0.0}, "rev-vdW-DF2 against r²SCAN+rVV10": {"on_each_member's_sign": {"agree": 2, "disagree": 0}, "on_each_pair's_order": {"agree": 1, "disagree": 0}, "mean_difference": -0.05, "mean_absolute_difference_as_percent_of_the_mean_size": 10.8, "mean_absolute_difference_in_changes_between_members_as_percent_of_their_mean_size": 0.0}, "RPBE against r²SCAN+rVV10": {"on_each_member's_sign": {"agree": 2, "disagree": 0}, "on_each_pair's_order": {"agree": 1, "disagree": 0}, "mean_difference": -0.04, "mean_absolute_difference_as_percent_of_the_mean_size": 8.6, "mean_absolute_difference_in_changes_between_members_as_percent_of_their_mean_size": 28.6}}}]}